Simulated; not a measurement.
{"formula": "SbB3O6", "space_group": "C2", "property": "electronic permittivity and Born charges", "method": {"name": "HSE06 perturbation theory, with the ions held, on the structure from r²SCAN", "program": "dft", "known_error": "In our tests of HSE06 on 19 crystals without moments, the electronic permittivity was typically 2% from the measured one, and at worst 35% too low."}, "notes": ["The indices and the reflectance, at normal incidence, hold well below the gap and above the vibrations, and the polarisability is by Clausius and Mossotti's relation. A single permittivity is a mean over directions, and the single index and the reflectance follow from the mean electronic permittivity. The principal indices are listed lowest first, and the birefringence is their spread.", "Tensors have x along a and y in the plane of a and b, and a Born tensor is that of the atom at its site's listed position, with a row for each direction of the field. An element's sites are numbered in the structure's order.", "The structure's stability wasn't tested in HSE06.", "The values leave out spin–orbit coupling.", "The remaining notes are on the crystal's structure and ground state.", "The gap in r²SCAN is typically 20 to 30% too narrow, by our tests."], "values": {"electronic_permittivity": 3.16, "refractive_index": 1.78, "principal_refractive_indices": [1.695, 1.745, 1.885], "birefringence": 0.19, "reflectance_below_the_gap": 0.078, "electronic_polarisability_Å3_per_formula_unit": 11.0, "electronic_permittivity_tensor": [[3.35, 0, -0.25], [0, 2.87, 0], [-0.25, 0, 3.25]], "born_charges_e": [{"site": "Sb", "mean": 3.95, "tensor": [[4.66, 0, -0.84], [0, 3.37, 0], [-0.58, 0, 3.83]]}, {"site": "B1", "mean": 2.8, "tensor": [[2.72, 0, 0], [0, 2.54, 0], [-0.11, 0, 3.16]]}, {"site": "B2", "mean": 2.3, "tensor": [[2.45, -0.78, -0.26], [-0.66, 1.85, -0.54], [-0.73, -0.52, 2.61]]}, {"site": "O1", "mean": -2.03, "tensor": [[-2.08, -0.6, 0.31], [-0.69, -1.6, -0.53], [0.26, -0.85, -2.42]]}, {"site": "O2", "mean": -1.74, "tensor": [[-2.15, 0.53, 0.68], [0.51, -1.27, -0.1], [0.94, -0.18, -1.81]]}, {"site": "O3", "mean": -1.91, "tensor": [[-1.91, 1.15, -0.32], [0.73, -1.93, 0.79], [-0.12, 0.96, -1.88]]}]}, "structure": {"cell": {"a": 7.122, "b": 5.015, "c": 6.42, "beta": 105.61}, "sites": [["Sb", "2a", 0, 0, 0], ["B", "2b", 0, 0.7339, 0.5], ["B", "4c", 0.2454, 0.578, 0.302], ["O", "4c", 0.0932, 0.9132, 0.6876], ["O", "4c", 0.1481, 0.567, 0.4537], ["O", "4c", 0.1983, 0.7258, 0.1166]], "relaxed_in": "r²SCAN", "starting_structure": "a calculated one, made by putting other elements into a structure from the Materials Project or the Crystallography Open Database and relaxing it with the learned potential PET-OMat"}, "ground_state": {"method": "r²SCAN", "program": "dft", "energy_above_hull_meV_per_atom": 0, "magnetic_order": "none"}, "run_times": {"this_property": ["HSE06 single point (10 atoms, 30 k-points): 16 s on 16 vCPUs (AMD EPYC).", "HSE06 DFPT permittivity and Born charges with their ground state, 2 runs (10 atoms): 4.4 min (108 k-points) and 5.7 min (30 k-points) on 16 vCPUs (Intel Xeon).", "Together these used 2.8 vCPU-hours."]}}